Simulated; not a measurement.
{"formula": "Li4CoGeO6", "space_group": "C2", "property": "refractive index and optical absorption", "method": {"name": "r²SCAN+U by independent particles, moved to HSE06's gap, without excitons, local fields, phonons or spin–orbit coupling", "program": "dft", "known_error": "We have no test on magnets, and in our tests on 54 other crystals with direct gaps over 1.2 eV, it missed the refractive index measured below the gap by 3% on average."}, "notes": ["In a magnet one shift for all transitions is crude, and those within an ion's own shell, which colour many such crystals, are missing.", "The onsets share the error of HSE06's gap. In our tests on 44 magnetic insulators of 3d metals, HSE06 missed the measured gap, mostly an edge of absorption, by 0.7 eV on average, and was usually too wide.", "Coordinates of k are in the reciprocal axes of the conventional cell.", "The remaining notes are on the crystal's structure and ground state.", "In our tests on oxides, the gap in r²SCAN with a U missed measured ones by 0.5 eV on average, and was about as often too wide as too narrow.", "r²SCAN+U can choose the wrong magnetic order, or give one to a crystal that really has none."], "caution": "The crystal's structure or ground state is in some doubt; see the notes after the results.", "structure": {"cell": {"a": 4.921, "b": 8.458, "c": 5.01, "beta": 109.5}, "sites": [["Li", "2a", 0, 0, 0], ["Li", "2a", 0, 0.3214, 0], ["Li", "2a", 0, 0.6401, 0], ["Li", "2b", 0, 0.1549, 0.5], ["Co", "2b", 0, 0.4867, 0.5], ["Ge", "2b", 0, 0.8245, 0.5], ["O", "4c", 0.2137, 0.6565, 0.7241], ["O", "4c", 0.2494, 0.8392, 0.2788], ["O", "4c", 0.2469, 0.4767, 0.2756]], "relaxed_in": "r²SCAN+U (U = 2.3 eV on Co)", "starting_structure": "a calculated one from the Open Quantum Materials Database"}, "values": {"refractive_index_at_long_wavelengths": 2.15, "electronic_permittivity": 4.63, "refractive_index_at_589_nm": 2.28, "refractive_index_at_589_nm_by_polarisation": {"along c": 2.12, "perpendicular to the bc plane": 2.31, "along b": 2.39}, "birefringence_at_long_wavelengths": 0.207, "birefringence_at_589_nm": 0.272, "abbe_number": 11, "onset_of_direct_absorption_at_1_per_μm_eV": 2.93, "onset_above_band_gap_eV": 0.07, "onset_of_direct_absorption_at_10_per_μm_eV": 3.58, "direct_absorption_at_589_nm_per_μm": 0, "efficiency_of_an_ideal_solar_cell_0.5_μm_thick_by_direct_absorption_percent": 4.8}, "ground_state": {"method": "r²SCAN+U", "program": "dft", "energy_above_hull_meV_per_atom": 0, "magnetic_order": "ferromagnetic", "kind_of_order_is_decided_in_this_method": false}, "notes_on_the_results": {"notes": ["Every transition is moved up by 1.12 eV, which makes the least direct gap 2.86 eV, as in HSE06. That is also its band gap.", "The transition across r²SCAN+U's least direct gap, at the zone-boundary point k = (0, 1, 0), is weak: its Kane energy 2|p|²/m is 0.07 eV, as a mean over polarisations. The first transition at that point whose mean Kane energy is 1 eV or more lies 1.89 eV higher.", "Some polarisation reaches 1 per μm at 2.87 eV, and at 3.51 eV all of them do, a spread of 0.64 eV. The first polarisation lies at 30° from a and the last at 18° from c, 83° apart.", "Up to 10 eV, the mean ε₂, smoothed by 0.1 eV, has peaks of 7.0 at 4.1 eV and 1.7 at 8.6 eV.", "Sunlight (AM1.5G) offers 2.7 mA/cm² above the band gap of 2.86 eV, of which a film 500 nm thick on a mirror, with no reflection at its front, absorbs 2.0. With only the radiative loss of a perfect absorber with that gap, a film's efficiency would be 4.8%.", "The remaining notes are on the crystal's structure and ground state.", "The magnetic order is undecided, since the lowest states are too close to rank with confidence.", "The gap depends on the order: in r²SCAN+U and on the same k-points, another state, with opposed spins and no net moment, has a gap that is 0.11 eV wider."]}, "run_times": {"this_property": ["HSE06 single point with band energies (12 atoms, 84 k-points, bands at 5 k-points, spin-polarised): 33 s on 16 vCPUs (AMD EPYC).", "r²SCAN+U single point with independent-particle optics (12 atoms, 8×8×8 k-mesh, 72 bands, k·p interpolation between the k-points, spin-polarised): 38 s on 16 vCPUs (AMD EPYC).", "r²SCAN+U single point with independent-particle optics (12 atoms, 8×8×8 k-mesh, 1 k-point for the optics, 21 empty bands, spin-polarised): 84 s on 16 vCPUs (Intel Xeon).", "Together these used 41 vCPU-minutes."]}}